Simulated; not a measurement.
{"formula": "ZrCo2", "space_group": "Fd-3m", "property": "relaxed structure and ground state", "method": {"name": "rev-vdW-DF2", "program": "VASP 6.6.1", "in_general": "The crystal is relaxed with density functional theory in VASP, a plane-wave PAW code, using rev-vdW-DF2, a nonlocal van der Waals functional, with spin. DFT starts from a learned potential's guess (PET-MAD or PET-OMat) where that lies near the starting structure, and from the starting structure too where the guess goes far. A few collinear magnetic orders are tried wherever a moment survives, and the relaxation keeps the starting symmetry unless such an order lowers it. All this is at 0 K, for perfectly ordered crystals, without zero-point energy, spin–orbit coupling or a Hubbard U. VASP gives the energies, forces and stresses, and our own optimiser moves the atoms and the cell, with the stress corrected for the finite cutoff."}, "structure": {"origin_choice": 2, "cell": {"a": 6.854}, "sites": [["Zr", "8a", 0.125, 0.125, 0.125], ["Co", "16d", 0.5, 0.5, 0.5]], "relaxed_in": "rev-vdW-DF2", "starting_structure": "a measured one from the Crystallography Open Database", "before_relaxation": {"space_group": "Fd-3m", "origin_choice": 2, "cell": {"a": 6.933}, "sites": [["Zr", "8a", 0.125, 0.125, 0.125], ["Co", "16d", 0.5, 0.5, 0.5]]}}, "values": {"volume_Å3_per_atom": 13.41, "density_g_per_cm3": 8.63, "formation_energy_eV_per_atom": -0.357, "band_gap_eV": 0.0, "magnetic_order": "none"}, "measured": ["Measured at an unlisted temperature: a = 6.933 Å (Journal of Alloys and Compounds 356, 69, 2003; COD 1532069). The relaxed volume is 3.4% smaller."], "notes_on_the_results": {"notes": ["Relaxed ZrCo₂: space group Fd-3m, 6 atoms in the primitive cell, 13.41 Å³ per atom, 8.63 g/cm³", "Neighbours: Zr has 12 Co at 2.84 Å and 4 Zr at 2.97 Å. Co has 6 Co at 2.42 Å and 6 Zr at 2.84 Å [icosahedron].", "Formation energy: −0.357 eV per atom, from hcp Zr (space group P6_3/mmc) and ferromagnetic hcp Co (space group P6_3/mmc).", "Magnetism: no moments. Weak ones appear on a coarse mesh of k-points, but not on the finest.", "Band gap (rev-vdW-DF2): none, so it is a metal. The density of states at the Fermi level, averaged over about 0.1 eV, is 1.30 per eV per atom."]}, "run_times": {"this_calculation": ["VASP, rev-vdW-DF2 single point, 16 runs: from 27 s (6 atoms, 4×4×4 k-mesh, spin-polarised, light settings) to 6.4 min (12 atoms, 256 k-points, spin-polarised, light settings) on 16 vCPUs, summing to 32 min.", "The learned potential PET-OMat, finite-difference Hessian to precondition DFT's relaxation, 2 runs (6 atoms): 8 to 10 s each on 4 vCPUs (AMD EPYC).", "VASP, rev-vdW-DF2 relaxation, 2 runs (6 atoms, 6×6×6 k-mesh, spin-polarised, 2 steps): 2.0 to 3.3 min each on 16 vCPUs (AMD EPYC).", "VASP, rev-vdW-DF2 single point with band energies (6 atoms, 8×8×8 k-mesh, bands at 68 k-points): 1.7 min on 16 vCPUs (AMD EPYC).", "Together these used 10 vCPU-hours."]}}